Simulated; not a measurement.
{"formula": "Y3SiS2", "space_group": "P-3m1", "property": "relaxed structure and formation energy", "method": {"name": "r²SCAN", "program": "dft", "known_error": "On compounds other than oxides and halides in our tests, it missed measured formation enthalpies by 0.06 eV per atom and volumes by 1.6% on average. Its competing phases and elements may have used any of our builds. Put on one zero, their energies agreed within 0.13 meV per atom in nine of ten, but about one magnetic run in fifty ended in another state."}, "notes": ["A learned potential took the relaxation's first steps, and DFT finished it. No distortion of lower symmetry was looked for, except any that an order of spins or orbitals brings, so the crystal may be unstable against one.", "The hull is built from a list of measured and predicted phases of these elements, in the same method. Most of those were relaxed by a learned potential and then loosely by DFT, which in a few left the potential's cell as it was.", "In our tests the cohesive energies of 22 transition metals missed by 0.4 eV per atom on average, and a compound carries its elements' errors in proportion.", "The states at the Fermi level are averaged over about 0.1 eV.", "A label such as Y1 counts that element's sites, in the structure's order.", "The formation energy is relative to hcp Y (ferromagnetic in r²SCAN, unlike the real metal; the moments lower that metal by about 40 meV per Y atom), diamond Si and orthorhombic S₈."], "values": {"formation_energy_eV_per_atom": -1.813, "energy_above_hull_meV_per_atom": 67, "cohesive_energy_eV_per_atom": 5.64, "band_gap_eV": 0.0, "states_at_fermi_level_per_eV_per_atom": 0.29, "unenhanced_sommerfeld_coefficient_mJ_per_K2_per_mol_of_atoms": 0.69, "density_g_per_cm3": 4.37, "volume_Å3_per_atom": 22.71, "magnetic_order": "none", "dimensions_of_bonding": 3, "is_polar": false, "nearest_neighbours_Å": {"Y–S": 2.79, "Y–Si": 2.81}, "neighbours": {"Y1": "6 S at 2.79 Å [YS₆ octahedron]", "Y2": "3 Si at 2.81 Å and 3 S at 2.90 Å", "Si": "6 Y at 2.81 Å [octahedron]", "S": "6 Y (3 at 2.79 and 3 at 2.90 Å) [SY₆ octahedron]"}, "shortest_distances_of_other_pairs_Å": {"Y–Y": 3.94}, "lowest_mixture_of_other_formulas": [{"formula": "Y4SiS3", "space_group": "I4/mmm", "share_of_atoms": 0.889, "formation_energy_eV_per_atom": -1.995, "structure_is_from": "the Materials Project"}, {"formula": "YSi", "space_group": "Cmcm", "share_of_atoms": 0.111, "formation_energy_eV_per_atom": -0.9, "structure_is_from": "the Materials Project"}], "energy_above_that_mixture_meV_per_atom": 60}, "structure": {"cell": {"a": 4.013, "c": 9.769}, "sites": [["Y", "1a", 0, 0, 0], ["Y", "2d", "1/3", "2/3", 0.337], ["Si", "1b", 0, 0, 0.5], ["S", "2d", "1/3", "2/3", 0.8413]], "relaxed_in": "r²SCAN", "before_relaxation": {"source": "a guess, made by putting other elements into another crystal's structure, and relaxing or resizing it with learned potentials", "space_group": "P-3m1", "cell": {"a": 4.021, "c": 9.833}, "sites": [["Y", "1a", 0, 0, 0], ["Y", "2d", "1/3", "2/3", 0.3325], ["Si", "1b", 0, 0, 0.5], ["S", "2d", "1/3", "2/3", 0.8441]]}}, "notes_on_the_results": {"notes": ["Through its 6 S, Y1 shares edges with 12 Y, and corners with 6 Y (Y–S–Y 177°). Through its 3 S, Y2 shares edges with 3 Y, and corners with 9 Y (Y–S–Y 88 to 177°). That count leaves out Si.", "The crystal lies 67 meV per atom above another structure of this formula, one from the Materials Project in space group Immm. That structure has a formation energy of −1.880 eV per atom and 22.6 Å³ per atom, and is listed with 6 atoms in its primitive cell. On its own mesh of k-points, that structure's gap is zero in r²SCAN.", "The relaxed crystal is itself among the listed phases, one built by analogy with a form of Y₃GeS₂.", "No lower state came from starting with parallel or opposed spins."]}, "run_times": {"relaxation_and_ground_state": ["The learned potential PET-MAD, first guess at the structure, which DFT may not use (6 atoms): 11 s on 4 vCPUs (AMD EPYC).", "r²SCAN single point, 9 runs: from 6 s (6 atoms, 243 k-points, light settings) to 32 s (12 atoms, 150 k-points, spin-polarised, light settings) on 4 vCPUs (Intel Xeon), summing to 1.8 min.", "r²SCAN single point, 2 runs (12 atoms, 200 k-points, spin-polarised, light settings): 13 to 21 s each on 16 vCPUs (Intel Xeon).", "r²SCAN relaxation (6 atoms, 400 k-points, 5 steps): 16 s on 4 vCPUs (Intel Xeon).", "r²SCAN single point with band energies (6 atoms, 400 k-points, bands at 206 k-points): 13 s on 4 vCPUs (Intel Xeon).", "Together these used 19 vCPU-minutes."]}}